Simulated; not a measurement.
{"formula": "Rb3YbF6", "space_group": "P2_1/c", "property": "effective masses", "method": {"name": "r²SCAN without spin–orbit coupling or phonons, as the bare bands' conductivity masses, averaged over each edge's carriers at 300 K", "program": "The DFT code and BoltzTraP2 26.3.1"}, "notes": ["A carrier's mass is the harmonic mean over directions.", "The distance to the next band is the least at one k-point, among the states within 0.1 eV of the edge.", "A density-of-states mass is that of one band with both spins which would hold as many carriers.", "Spin–orbit coupling on its heavy atoms can change the masses markedly.", "The moments are held in their order, which a real crystal may have lost at 300 K. Another order, even of nearly the same energy, can halve or double a heavy mass.", "Values are capped at 50 mₑ. A heavier mass is only rough, and the interpolation's noise can make it far too light.", "Coordinates of k are in the reciprocal axes of the conventional cell.", "The remaining notes are on the crystal's structure and ground state.", "r²SCAN binds trivalent Yb too weakly, by about 0.6 eV for each Yb atom beyond its usual error, and divalent YbCl₂ by 0.4, in our tests against measurement. It also puts Yb's filled 4f levels too high, which narrows the gap of a compound of divalent Yb or closes it.", "Beside the open 4f shell of trivalent Ce, Eu or Yb, the gap in r²SCAN usually opens at the 4f levels, and was 4 to 8 times too narrow in our tests on five oxides.", "With spin–orbit coupling a gap in r²SCAN is usually too narrow, so it needn't be nearer the real one than the gap without.", "r²SCAN can choose the wrong magnetic order, or give one to a crystal that really has none."], "caution": "Some of these results are doubtful; see the notes after them.", "structure": {"cell": {"a": 6.54, "b": 6.781, "c": 11.243, "beta": 124.7}, "sites": [["Rb", "2a", 0, 0, 0], ["Rb", "4e", 0.2287, 0.0492, 0.7459], ["Yb", "2d", 0.5, 0, 0.5], ["F", "4e", 0.1911, 0.1764, 0.4538], ["F", "4e", 0.2616, 0.7457, 0.432], ["F", "4e", 0.3906, 0.0554, 0.2836]], "relaxed_in": "r²SCAN", "starting_structure": "a guess, made by putting other elements into another crystal's structure, and relaxing or resizing it with learned potentials"}, "values": {"electron_mass_mₑ": "over 50", "electron_masses_by_direction_mₑ": {"along b": "over 50", "at 3° from a": "over 50", "at 3° from the normal to the ab plane": "over 50"}, "electron_density_of_states_mass_mₑ": 29, "effective_density_of_conduction_states_at_300_K_per_cm3": 4e+21, "conduction_bottom_at": "zone-boundary point k = (0, 0.5, 0.5)", "distance_to_the_next_conduction_band_of_its_spin_eV": 0.0, "distance_to_the_conduction_bottom_of_the_other_spin_eV": 3.69, "hole_mass_mₑ": "over 50", "hole_masses_by_direction_mₑ": {"at 2° from the normal to the ab plane": "over 50", "along b": "over 50", "at 2° from a": "over 50"}, "hole_density_of_states_mass_mₑ": 37, "effective_density_of_valence_states_at_300_K_per_cm3": 5.7e+21, "valence_top_at": "Γ", "distance_to_the_next_valence_band_of_its_spin_eV": 0.0, "distance_to_the_valence_top_of_the_other_spin_eV": 0.98}, "ground_state": {"method": "r²SCAN", "program": "dft", "energy_above_hull_meV_per_atom": 0, "magnetic_order": "ferromagnetic", "kind_of_order_is_decided_in_this_method": false}, "notes_on_the_results": {"notes": ["The conduction band comes within 0.02 eV of its bottom at a point near k = (0.24, 0.23, −0.27) too.", "Electrons, whose edge lies at the zone-boundary point k = (0, 0.5, 0.5): 1300 mₑ along b, 1400 at 3° from a and 1800 at 3° from the normal to the ab plane, with a harmonic mean of 1500. Their band comes within 0.02 eV of that edge at a point near k = (0.24, 0.23, −0.27), where the gap counts as direct. Their density-of-states mass, that of one band with both spins which would hold as many carriers as all their valleys do, is 29.4 mₑ. Two bands of one spin meet at the edge, to within 5 meV. The other spin's edge lies about 3.69 eV higher.", "The valence band comes within 0.02 eV of its top at a point near k = (0.24, 0.23, −0.27) too.", "Holes, whose edge lies at Γ: 720 mₑ at 2° from the normal to the ab plane, 1100 along b and 1300 at 2° from a, with a harmonic mean of 970. Their band comes within 0.02 eV of that edge at a point near k = (0.24, 0.23, −0.27), where the gap counts as direct. Their density-of-states mass, that of one band with both spins which would hold as many carriers as all their valleys do, is 37.2 mₑ. Two bands of one spin meet at the edge, to within 5 meV. The other spin's edge lies about 0.98 eV lower.", "HSE06 puts the conduction bottom at Γ, so the electrons' masses may differ from these.", "The gap of these bands, 1.23 eV, is well under HSE06's, 6.79, so their edges may be other states than the real ones, or have other shapes.", "A check of the slopes at some points suggests that the interpolation makes the holes about 8% too heavy.", "The remaining notes are on the crystal's structure and ground state.", "The magnetic order is undecided, since the lowest states are too close to rank with confidence."], "on_the_method": {"known_error": "We have no test on magnets or on bands as narrow as its electrons' and holes', whose masses depend strongly on the functional, and whose real carriers often hop as small polarons."}}, "run_times": {"this_property": ["r²SCAN single point with band energies, 4 runs (20 atoms, 96 k-points, spin-polarised): from 45 s (bands at 45 k-points) to 2.6 min (bands at 320 k-points) on 16 vCPUs (Intel Xeon), summing to 6.2 min.", "BoltzTraP2, band interpolation and Boltzmann transport (20 atoms, 8 bands, 45 irreducible k-points): 4 s on 4 vCPUs (AMD EPYC).", "Together these used 1.7 vCPU-hours."]}}